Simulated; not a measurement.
{"formula": "Ni2HfSe3", "space_group": "P2_1/m", "property": "altermagnetism and spin splitting", "method": {"name": "r²SCAN+rVV10", "program": "dft", "known_error": "Its classing of a given order agreed with a second analysis for all 137 antiferromagnets in our tests, so it is as sure as the calculated order and structure."}, "notes": ["The values leave out spin–orbit coupling.", "The remaining notes are on the crystal's structure and ground state.", "Without a U, r²SCAN+rVV10 can turn an insulating sulfide or selenide with moments into a metal, as r²SCAN did GaV₄S₈ in our tests, though most such metals had no gap in HSE06 either.", "r²SCAN+rVV10 can give a metal moments that are too large, or that the real one lacks, and can choose the wrong order."], "caution": "The crystal's structure or ground state is in some doubt; see the notes after the results.", "values": {"is_altermagnet": false, "largest_spin_moment_within_a_sphere_μB": 0.82}, "structure": {"cell": {"a": 6.876, "b": 3.691, "c": 9.844, "beta": 102.59}, "sites": [["Ni", "2e", 0.0553, 0.25, 0.4313], ["Ni", "2e", 0.5797, 0.25, 0.0818], ["Hf", "2e", 0.2259, 0.25, 0.7004], ["Se", "2e", 0.588, 0.25, 0.8389], ["Se", "2e", 0.7294, 0.25, 0.5024], ["Se", "2e", 0.9411, 0.25, 0.1748]], "relaxed_in": "r²SCAN+rVV10", "starting_structure": "a calculated one from the Alexandria database"}, "ground_state": {"method": "r²SCAN+rVV10", "program": "dft", "energy_above_hull_meV_per_atom": 112, "magnetic_order": "antiferromagnetic", "kind_of_order_is_decided_in_this_method": false}, "notes_on_the_results": {"notes": ["In the calculated order, spins are parallel out to 5.24 Å, and opposed in all of the Ni1–Ni2 pairs at 5.50 Å and in none at 5.59 Å. An element's sites are numbered as they come in the structure. The real crystal's pattern can be another.", "It isn't an altermagnet, since a translation takes one spin's atoms to the other's, which makes the two spins' bands the same at every k-point. None of the orders that were searched is one.", "The remaining notes are on the crystal's structure and ground state.", "The magnetic order is undecided, since the lowest states are too close to rank with confidence."]}}